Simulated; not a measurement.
{"formula": "CaBi2MnO6", "space_group": "R3", "property": "effective masses", "method": {"name": "r²SCAN+U without spin–orbit coupling or phonons, as the bare bands' conductivity masses, averaged over each edge's carriers at 300 K", "program": "The DFT code and BoltzTraP2 26.3.1"}, "notes": ["A carrier's mass is the harmonic mean over directions.", "The distance to the next band is the least at one k-point, among the states within 0.1 eV of the edge.", "The masses are averaged over magnetic domains.", "Spin–orbit coupling on its heavy atoms can change the masses markedly.", "The moments are held in their order, which a real crystal may have lost at 300 K. Another order, even of nearly the same energy, can halve or double a heavy mass.", "These masses can depend strongly on the U, and with the same U two codes differed by a quarter in one of our tests. Real carriers in such a crystal may hop as small polarons, which are left out.", "The remaining notes are on the crystal's structure and ground state.", "In our tests on oxides, the gap in r²SCAN with a U missed measured ones by 0.5 eV on average, and was about as often too wide as too narrow.", "With spin–orbit coupling a gap in r²SCAN+U is usually too narrow, so it needn't be nearer the real one than the gap without.", "r²SCAN+U can choose the wrong magnetic order, or give one to a crystal that really has none."], "caution": "Some of these results are doubtful; see the notes after them.", "structure": {"cell": {"a": 5.716, "c": 14.227}, "sites": [["Ca", "3a", 0, 0, 0], ["Bi", "3a", 0, 0, 0.2208], ["Bi", "3a", 0, 0, 0.7238], ["Mn", "3a", 0, 0, 0.5131], ["O", "9b", 0.0482, 0.77, 0.5992], ["O", "9b", 0.0914, 0.3421, 0.1113]], "relaxed_in": "r²SCAN+U (U = 1.7 eV on Mn)", "starting_structure": "a calculated one from the Alexandria database"}, "values": {"electron_mass_mₑ": 1.3, "electron_masses_by_direction_mₑ": {"in the ab plane": 1.2, "along c": 1.5}, "electron_density_of_states_mass_mₑ": 1.4, "effective_density_of_conduction_states_at_300_K_per_cm3": 4.1e+19, "distance_to_the_next_conduction_band_of_its_spin_eV": 0.19, "hole_mass_mₑ": 6.3, "hole_masses_by_direction_mₑ": {"in the ab plane": 8.8, "along c": 4.0}, "hole_density_of_states_mass_mₑ": 9.4, "effective_density_of_valence_states_at_300_K_per_cm3": 7.3e+20, "distance_to_the_next_valence_band_of_its_spin_eV": 0.01}, "ground_state": {"method": "r²SCAN+U", "program": "dft", "energy_above_hull_meV_per_atom": 68, "magnetic_order": "antiferromagnetic"}, "notes_on_the_results": {"notes": ["The magnetic cell is twice as large as the crystal's primitive cell. That folds the bands, so the next band can be the same one, brought from another wavevector."], "on_the_method": {"known_error": "We have no test on magnets or on bands as narrow as its holes', whose masses depend strongly on the functional and the U, and whose real carriers often hop as small polarons."}}, "run_times": {"this_property": ["r²SCAN+U single point with band energies, 6 runs (20 atoms, 162 k-points, spin-polarised): from 60 s (bands at 1 k-point) to 2.8 min (bands at 320 k-points) on 16 vCPUs (AMD EPYC), summing to 12 min.", "BoltzTraP2, band interpolation and Boltzmann transport (20 atoms, 12 bands, 630 irreducible k-points): 16 s on 4 vCPUs (AMD EPYC).", "Together these used 3.2 vCPU-hours."]}}